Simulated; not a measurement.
{"formula": "SrY2O4", "space_group": "Fd-3m", "property": "point defect", "of": {"defect": "La on Sr's site"}, "method": {"name": "HSE06 supercell at one k-point, with the atoms held where r²SCAN left them after a search in PBEsol, and corrected for its size", "program": "VASP 6.6.1, with our DFT code for the band gap and the permittivities, and pydefect 0.10.1 for the correction"}, "notes": ["Charges from +1 to −1 were calculated, in a supercell of 56 atoms whose images lie 9.8 Å apart. There, at one mean-value k-point, away from Γ, VASP relaxed nine defect structures with PBEsol, and then, with r²SCAN, the best at each charge that the defect held. A relaxation stops, often at its first step in the second functional, once it is predicted to gain under 4 meV more in the first or 8 meV in the second, and that gain is counted. One that runs out of steps may have up to 50 meV left. The size correction (after Kumagai and Oba) uses a static permittivity of 13.0.", "Only the nearest neighbours are listed, so longer bonds may be left out.", "The remaining notes are on the crystal's structure and ground state.", "The gap in r²SCAN is typically 20 to 30% too narrow, by our tests."], "caution": "Some of these results are doubtful; see the notes after them.", "values": {"host_band_gap_eV": 5.28, "stable_charges": null, "transition_levels": [{"charges": "+1/0", "above_valence_band_eV": null, "below_conduction_band_eV": null}]}, "structure": {"origin_choice": 2, "cell": {"a": 9.78}, "sites": [["Sr", "8a", 0.125, 0.125, 0.125], ["Y", "16d", 0.5, 0.5, 0.5], ["O", "32e", 0.2669, 0.2669, 0.2669]], "relaxed_in": "r²SCAN", "starting_structure": "a calculated one from the Open Quantum Materials Database"}, "ground_state": {"method": "r²SCAN", "program": "our DFT code", "energy_above_hull_meV_per_atom": 26, "magnetic_order": "none"}, "notes_on_the_results": {"notes": ["VASP then ran HSE06 on two of the defect's structures and on the perfect cell, with the atoms held. Those are the states that were stable in r²SCAN or might become so, with any other spin that lay lowest in PBEsol but that neither of the two could hold, and the hybrid hasn't tested any other charge. The valence-band top is the perfect cell's highest level, moved by r²SCAN's step from its k-point to the true top, and the gap of 5.3 eV is HSE06's by our DFT code.", "The study in r²SCAN has these doubts. At a charge of 0 the electron settles on La, whose empty 4f levels r²SCAN puts too low, so that charge's energy and levels aren't settled. The hybrid ran only on its structures, so a level beside a charge of 0 isn't settled here either.", "As the Fermi level rises through the gap, the defect's charge seems to go from +1 to 0. (+1/0) isn't settled: at a charge of 0, the study in r²SCAN, with self-interaction taken out, traps its electron, and the hybrid binds it less than that study does, and by under 0.6 eV if at all, on a structure from that study. It isn't known whether the defect can turn negative.", "Counting from the valence-band top, the study from r²SCAN's energies, in the same gap, has (+1/0) at 4.63 eV. That study's energy at a charge of 0 isn't plain r²SCAN's, whose self-interaction tends to spread a carrier. The trapped electron's energy is taken from its orbital, as calculated in the same structure without that carrier. Not all of that study's levels are settled.", "At a charge of +1, it has 4 O at 2.31 Å, where Sr had 4 O at 2.40 Å.", "With self-interaction taken out, the study in r²SCAN traps an electron 0.65 eV from the conduction-band bottom, at a charge of 0. Methods can differ by half an eV or more on such a carrier, even on one structure.", "Where La has a partly filled d or f shell, its levels are less sure, since its structures and spins come from semilocal functionals, and a hybrid too can misplace such a shell. At a charge of −1 the extra electrons spread widely from each of the search's usual starting structures that settled in PBEsol, whose conduction band lies too low. So three distorted starting structures were relaxed again at a k-point where that band lies 0.78 eV higher. None gave a settled structure with those electrons localised in the gap. A DX centre isn't ruled out.", "These further numbers aren't settled. A state at a charge of 0 isn't counted, since a carrier is bound less than in r²SCAN with its self-interaction taken out. If it is counted, then by HSE06's own states, at +1 and 0, (+1/0) lies 0.04 eV inside the conduction band.", "No starting structure put a second electron into the first one's distortion, so a state with two may lie lower than any here, which would deepen its level or add one.", "HSE06 often makes so wide a gap too narrow, by a few tenths of an eV or, in the widest, by over 2 eV, so levels may lie further from one edge or both than is given, and one just inside the true gap may be missed.", "The remaining notes are on the crystal's structure and ground state.", "The crystal lies 26 meV per atom above another structure of this formula, a measured one (COD 2002282) in space group Pnma."], "on_the_method": {"known_error": "Twenty donors' levels were 0.13 eV from measured ones on average, but the eight deeper than 0.1 eV were 0.3 off and the worst 1.2."}}, "run_times": {"this_property": ["Our DFT code, r²SCAN single point (14 atoms, 4×4×4 k-mesh): 7 s on 4 vCPUs (AMD EPYC).", "Our DFT code, HSE06 single point with band energies (14 atoms, 3×3×3 k-mesh, bands at 1 k-point): 18 s on 16 vCPUs (AMD EPYC).", "Our DFT code, r²SCAN single point with band energies (14 atoms, 5×5×5 k-mesh, bands at 4 k-points): 9 s on 4 vCPUs (AMD EPYC).", "Our DFT code, r²SCAN DFPT Γ-point phonons, permittivity and Born charges with their ground state (14 atoms, 4×4×4 k-mesh, further k-points of its own for the field's response): 29 s on 16 vCPUs (AMD EPYC).", "pydefect, finite-size charge corrections, 15 runs: 2 to 3 s each on 4 vCPUs (Intel Xeon), summing to 31 s.", "Its runs, timed or not, include those on the perfect crystal, and the semilocal search for the defect's structures."]}}